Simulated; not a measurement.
{"formula": "PrAuSn", "space_group": "P6_3/mmc", "property": "Bader charges", "method": {"name": "r²SCAN, with Bader's analysis of the density", "program": "our DFT code", "known_error": "In our tests on ten compounds of lanthanides with 4f in the core, our DFT code's charge on the lanthanide was 0.03 to 0.08 e higher than VASP's, and no other element's differed by more."}, "notes": ["A Bader charge is not an oxidation state: in a salt it's usually smaller, and in an alloy it also counts how the atoms share the space.", "Our own script averages the atoms' charges, and gives any maximum of the density on a bond between two like atoms of a non-metal or metalloid to those atoms.", "Electrons between the atoms, as in an electride, count as an atom's unless the density has a maximum there.", "The values leave out spin–orbit coupling.", "The remaining notes are on the crystal's structure and ground state.", "A real form can lie above another if it is made at high pressure or temperature. DFT can also misrank two forms, as r²SCAN puts rutile above anatase, and hcp Co above bcc.", "Pr is calculated as trivalent, with its 4f electrons held in the core, so their moment and levels are left out. Its PAW file is pslibrary's, regenerated with an added f projector that was set by agreement with VASP.", "The ground state's values with spin–orbit coupling are our DFT code's without it, plus the changes that VASP finds in r²SCAN, since our DFT code can't add it with our PAW files that hold 4f electrons in the core."], "values": {"mean_charges_e": {"Pr": 1.61, "Au": -1.18, "Sn": -0.43}, "mean_basin_volumes_Å3": {"Pr": 22.0, "Au": 28.1, "Sn": 27.9}}, "structure": {"cell": {"a": 4.695, "c": 8.18}, "sites": [["Pr", "2a", 0, 0, 0], ["Au", "2c", "1/3", "2/3", 0.25], ["Sn", "2d", "1/3", "2/3", 0.75]], "relaxed_in": "r²SCAN", "starting_structure": "a calculated one from the Materials Project"}, "ground_state": {"method": "r²SCAN", "program": "our DFT code", "energy_above_hull_meV_per_atom": 53, "magnetic_order_without_4f_moments": "none"}, "notes_on_the_results": {"notes": ["The remaining notes are on the crystal's structure and ground state.", "The crystal lies 53 meV per atom above another structure of this formula, one built by analogy with a form of SmAuSn, in space group F-43m."]}, "run_times": {"this_property": ["Our DFT code, r²SCAN single point with Bader charges (6 atoms, 726 k-points): 16 s on 4 vCPUs (AMD EPYC)."]}}